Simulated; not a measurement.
{"formula": "La3Pd4", "space_group": "R-3", "property": "electric field gradients and quadrupole couplings", "method": {"name": "r²SCAN", "program": "our DFT code", "known_error": "In our tests on 74 crystals, 83 quadrupole couplings of various elements lay typically 10% from the measured ones, and within 25% four times in five, though small ones can be far off."}, "notes": ["The gradients are for atoms at rest. Vzz is the tensor's principal value of largest size. A coupling is the size of eQVzz/h, for the isotope's tabulated quadrupole moment Q (Stone, IAEA, INDC(NDS)-0833, 2021). A site's number counts its element's sites in the structure's order."], "caution": "Some of these results are doubtful; see the notes after them.", "values": {"sites": {"La": {"Vzz_1e21_V_per_m2": -5.98, "asymmetry": 0.85, "Vzz_axis": "at 28° to its shortest bond (to Pd)", "isotope": "139La", "quadrupole_coupling_size_MHz": 29.8, "highest_NQR_line_MHz": 5.9}, "Pd1": {"Vzz_1e21_V_per_m2": -15.3, "asymmetry": 0.0, "isotope": "105Pd", "quadrupole_coupling_size_MHz": 244, "highest_NQR_line_MHz": 73.3}, "Pd2": {"Vzz_1e21_V_per_m2": -14.7, "asymmetry": 0.0, "isotope": "105Pd", "quadrupole_coupling_size_MHz": 234, "highest_NQR_line_MHz": 70.3}, "Pd3": {"Vzz_1e21_V_per_m2": 9.46, "asymmetry": 0.69, "isotope": "105Pd", "quadrupole_coupling_size_MHz": 151, "highest_NQR_line_MHz": 42.0}}}, "structure": {"cell": {"a": 14.001, "c": 5.817}, "sites": [["La", "18f", 0.042, 0.209, 0.2394], ["Pd", "3a", 0, 0, 0], ["Pd", "3b", 0, 0, 0.5], ["Pd", "18f", 0.0523, 0.4441, 0.3863]], "relaxed_in": "r²SCAN", "starting_structure": "a calculated one from the Materials Project"}, "ground_state": {"method": "r²SCAN", "program": "our DFT code", "energy_above_hull_meV_per_atom": 8, "magnetic_order": "none"}, "notes_on_the_results": {"notes": ["The gradient at Pd1, Pd2 and Pd3 is what is left of large parts that cancel. In our repeats of gradients over 0.3 × 10²¹ V/m² that passed our other checks, our DFT code's and VASP's sizes differed by over a quarter at 3 of 36 sites of Pd and 12 of 55 of Pt.", "At Pd1, Pd2 and Pd3, a coarser mesh of k-points may change the gradient by up to a quarter, or by 0.04 × 10²¹ V/m² where it is small.", "Where the asymmetry is near 1, Vzz's sign and axis say little."]}, "run_times": {"this_property": ["Our DFT code, r²SCAN single point with electric field gradients, 2 runs (14 atoms): 16 s (320 k-points) and 23 s (625 k-points) on 16 vCPUs (AMD EPYC)."]}}